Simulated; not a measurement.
{"formula": "(H3O)2SnCl6·8H2O", "space_group": "P2_1/c", "property": "refractive index and optical absorption", "method": {"name": "r²SCAN+rVV10 by independent particles, moved to HSE06's gap, without excitons, local fields, phonons or spin–orbit coupling", "program": "dft", "known_error": "In our tests on three crystals of molecules or rare-gas atoms the refractive index was 6 to 9% too high, partly because their relaxed cells are denser than the measured ones."}, "notes": ["The onsets rest on HSE06's gap, which is too narrow in such crystals, and leave out excitons, which lower a real edge and so take back much of that error, or reverse it. In our two tests, that gap lay 0.3 and 0.4 eV above the measured edge of absorption.", "Coordinates of k are in the reciprocal axes of the conventional cell.", "The remaining notes are on the crystal's structure and ground state.", "In a crystal of molecules, the gap in r²SCAN+rVV10 was typically 35 to 45% narrower than by G₀W₀ in our tests."], "values": {"refractive_index_at_long_wavelengths": 1.6, "electronic_permittivity": 2.57, "refractive_index_at_589_nm": 1.62, "refractive_index_at_589_nm_by_polarisation": {"along b": 1.62, "nearly perpendicular to the bc plane": 1.62, "at 4° from c": 1.63}, "birefringence_at_long_wavelengths": 0.015, "birefringence_at_589_nm": 0.016, "abbe_number": 44, "onset_of_direct_absorption_at_1_per_μm_eV": 4.94, "onset_above_band_gap_eV": 0.28, "onset_of_direct_absorption_at_10_per_μm_eV": 5.19, "direct_absorption_at_589_nm_per_μm": 0, "efficiency_of_an_ideal_solar_cell_0.5_μm_thick_by_direct_absorption_percent": 0.0}, "structure": {"cell": {"a": 8.912, "b": 7.047, "c": 16.001, "beta": 121.44}, "sites": [["Sn", "2a", 0, 0, 0], ["O", "4e", 0.1511, 0.0612, 0.3623], ["O", "4e", 0.1473, 0.1371, 0.7528], ["O", "4e", 0.4423, 0.5897, 0.902], ["O", "4e", 0.4408, 0.5738, 0.3432], ["O", "4e", 0.4837, 0.6445, 0.188], ["H", "4e", 0.044, 0.5147, 0.8196], ["H", "4e", 0.1406, 0.238, 0.7934], ["H", "4e", 0.1456, 0.0951, 0.4196], ["H", "4e", 0.1692, 0.2023, 0.7067], ["H", "4e", 0.324, 0.5428, 0.8892], ["H", "4e", 0.3333, 0.4946, 0.3163], ["H", "4e", 0.3705, 0.7047, 0.1466], ["H", "4e", 0.4338, 0.7257, 0.8779], ["H", "4e", 0.4836, 0.6067, 0.2471], ["H", "4e", 0.4783, 0.4996, 0.8636], ["H", "4e", 0.4643, 0.0039, 0.1022], ["Cl", "4e", 0.1535, 0.6196, 0.6668], ["Cl", "4e", 0.1644, 0.2008, 0.5593], ["Cl", "4e", 0.2314, 0.6299, 0.4761]], "relaxed_in": "r²SCAN+rVV10", "starting_structure": "a measured one from the Crystallography Open Database"}, "ground_state": {"method": "r²SCAN+rVV10", "program": "dft", "energy_above_hull_meV_per_atom": 0, "magnetic_order": "none"}, "notes_on_the_results": {"notes": ["Every transition is moved up by 0.94 eV, which makes the least direct gap 4.74 eV, as in HSE06. The band gap in HSE06 is 4.66 eV, and without phonons nothing is absorbed between the two.", "The transition across r²SCAN+rVV10's least direct gap, at a point near k = (0, 0.41, 0), is forbidden or nearly so: its Kane energy 2|p|²/m is under 0.01 eV. The first transition at that point whose mean Kane energy is 1 eV or more lies 2.80 eV higher.", "Some polarisation reaches 1 per μm at 4.91 eV, and each has done so by 5.01 eV. But they don't all reach it at once until 5.19 eV.", "Up to 12 eV, the mean ε₂, smoothed by 0.1 eV, has peaks of 1.1 at 5.3 eV, 3.5 at 7.7 eV, 4.1 at 9.5 eV and 2.8 at 11.5 eV.", "The remaining notes are on the crystal's structure and ground state.", "Its volume ends 5% smaller than in the measured structure from which it began. The calculation leaves out thermal and zero-point expansion."]}, "run_times": {"this_property": ["HSE06 single point with band energies (78 atoms, 8 k-points, bands at 5 k-points): 30 s on 32 vCPUs (AMD EPYC).", "r²SCAN+rVV10 single point with independent-particle optics (78 atoms, 24 k-points, 12-point k-mesh for the optics, 337 bands, k·p interpolation between the k-points): 40 s on 16 vCPUs (AMD EPYC).", "r²SCAN+rVV10 single point with independent-particle optics (78 atoms, 24 k-points, 1 k-point for the optics, 122 empty bands): 52 s on 16 vCPUs (Intel Xeon).", "Together these used 41 vCPU-minutes."]}}